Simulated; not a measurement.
{"formula": "La6N5S", "space_group": "C2/m", "property": "orbital make-up of the electronic states", "method": {"name": "r²SCAN, with Löwdin's projections of the states", "program": "our DFT code", "known_error": "In our tests on 61 crystals, our DFT code and VASP agreed within 0.05 eV on a centre and 1 point on a share nine times in ten, but another choice of orbitals often changes a share by 10 to 60% of itself, and typically moves a centre by 0.1 eV, or by 0.3 for an early metal's d and 0.7 for a metal's p."}, "notes": ["Our DFT code projects the states on free atoms' orbitals, made orthogonal by Löwdin's method, and our own script averages over energy, so counts and shares are approximate.", "A shell's centre is the mean energy of the middle 80% of its filled states, over all its element's atoms, and its marks are the means around their 10% and 90% points. Its count includes its share of the bonds, so a formally empty shell has one too.", "What a shell has below the lowest energy that is counted, as in the 2s bands of N, O and F, is left out, so its count can be short.", "Energies are from the Fermi level, and states are counted down to −12 eV. A shell may have gaps between its marks, so its centre is a mean and needn't be a level. Weight in a distant band can pull a mark far out, and the centre too.", "Densities of states are of both spins, and are converged to about 5%, except beside narrow peaks and in dips. Those at the Fermi level are averaged over about 0.1 eV, so beside a steep edge they take in its tail.", "The rest of the states lies in shells that aren't named, such as most elements' outer s, or in no orbital, as between the atoms. Most metals' empty p shells aren't projected on, so their neighbours' counts and shares take in part of that weight.", "The d shell of La is wide enough to take in part of the neighbours' states, so its weight in the filled states and at the Fermi level can be too high.", "The f shell of La is empty in the free atom, so its count is mixed in from other states, and its weight in the filled states and at the Fermi level depends much on the projection."], "structure": {"cell": {"a": 6.633, "b": 11.487, "c": 6.606, "beta": 109.63}, "sites": [["La", "4i", 0.2347, 0, 0.7707], ["La", "8j", 0.2334, 0.1795, 0.2451], ["N", "2a", 0, 0, 0], ["N", "4g", 0, 0.332, 0], ["N", "4h", 0, 0.169, 0.5], ["S", "2d", 0, 0.5, 0.5]], "relaxed_in": "r²SCAN", "starting_structure": "a calculated one from the Alexandria database"}, "values": {"filled_shells": {"La 5d": {"electrons_per_atom": 1.5, "centre_eV": -2.59, "lower_mark_eV": -4.1, "upper_mark_eV": -1.1}, "La 4f": {"electrons_per_atom": 0.2, "centre_eV": -2.24, "lower_mark_eV": -3.5, "upper_mark_eV": -1.4}, "N 2p": {"electrons_per_atom": 4.0, "centre_eV": -2.33, "lower_mark_eV": -3.2, "upper_mark_eV": -1.6}, "S 3p": {"electrons_per_atom": 4.4, "centre_eV": -4.21, "lower_mark_eV": -4.6, "upper_mark_eV": -2.5}}, "states_at_the_fermi_level_per_eV_per_atom": 0.18, "mean_states_per_eV_per_atom_in_ranges_from_the_fermi_level": {"−1.5 to 0 eV": 0.12, "−0.3 to 0 eV": 0.15, "0 to 0.3 eV": 0.21, "0 to 1.5 eV": 0.36}, "shares_at_the_fermi_level_percent": {"La 5d": 79, "N 2p": 9, "La 4f": 9, "S 3p": 1, "the rest": 2}, "states_at_the_fermi_level_per_eV_per_atom_of_its_element": {"La 5d": 0.28, "La 4f": 0.031, "N 2p": 0.038, "S 3p": 0.03}}, "ground_state": {"method": "r²SCAN", "program": "our DFT code", "energy_above_hull_meV_per_atom": 33, "magnetic_order": "none"}, "notes_on_the_results": {"notes": ["Within 1.5 eV of the Fermi level the density of states, per eV and atom and averaged over about 0.1 eV, is highest (0.67) at the lower end of that range. Unaveraged, it is under 0.002, as in a gap or a very light band, from about −1.14 to −0.79 eV.", "The remaining notes are on the crystal's structure and ground state.", "The ground state's Fermi level lies about 0.8 eV above a gap of about 0.3 eV, with 1 electron between them for every 12 atoms."]}, "run_times": {"this_property": ["Our DFT code, r²SCAN single point with density of states (12 atoms, 294 k-points, 1,584-point k-mesh for the density of states): 67 s on 16 vCPUs (Intel Xeon)."]}}